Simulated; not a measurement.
{"film": "amorphous In–Ga–Zn oxide (In:Ga:Zn = 2:1:1)", "defect": "one added H", "method": "Plane-wave PAW DFT in VASP 6.6.1, with the potentials In_d, Ga_d_GW, Zn, O and H, at 450 eV, in a periodic amorphous cell of about 72 metal atoms, made self-consistent at the one k-point (¼, ¼, ¼). Each run begins with a rough one in PBEsol, which in a charged cell gives a BRMIX warning, as it starts from neutral atoms. Every run is a single point at a structure that r²SCAN relaxed in our DFT code, in a cell that a learned potential had quenched. A defect's structure is a minimum from a search about one site. It needn't be the lowest there, nor its charge the stable one. The cell has one defect for about 100 O, and a uniform background cancels any charge. Its O are matched to the perfect film's by the least movement, which also names any vacant site, and a distance from the defect is from the nearest of that site and its H. r²SCAN and LAK are meta-GGAs, and HSE06 is a screened hybrid. A quadrupole coupling, as NMR sees it, is C_Q = eQV_zz/h, where V_zz is the largest principal value in size of the electric field gradient at the nucleus, with the atoms at rest and no spin. η is that tensor's asymmetry, from 0 to 1, and near 1 the sign of C_Q means little. Q is 2.85783 for ²H, −25.58 for ¹⁷O, 772 for ¹¹⁵In, 107 for ⁷¹Ga and 122 for ⁶⁷Zn, in mb (Pyykkö, Mol. Phys. 116, 1328, 2018), the last good to 8%. The cores are frozen, so their polarisation is left out. The atoms described are any H, any hydroxyl's O, the nearest metal to any H on metal and, where electrons are trapped, the nearby metal or pair of metals whose spheres gain most s electrons in r²SCAN. Beside an H, those must also match the metals that hold the electrons in our DFT code. If that leaves no O or no metal, the most changed one is added, which is that within 4 Å whose 1s level the defect moves most, up or down. In, Ga and Zn count as bonded to O within 2.65, 2.35 and 2.5 Å, and to H within 2.45, 2.2 and 2.25, and H to O within 1.3.", "film's_making": "The film is modelled by 8 cubic, periodic and stoichiometric cells of 171 atoms, with no surface and no hydrogen of their own. A learned potential cooled each from a melt, at 10 K/ps from 1,900 to 700 K, at no pressure. r²SCAN relaxed the cells to zero pressure, though a cube keeps a shear stress of about 1 GPa, and aged them: it put a vacancy (neutral, and +2) or a proton at each O, or a hydride beside each metal atom, relaxed, undid that and relaxed again, and kept any form that was over 0.04 eV lower with no O–O or metal–metal bond. A wider search can still find lower ones. A sputtered or ALD film isn't made so, and its structure may differ.", "known_errors": "Against PySCF's r²SCAN with all electrons in 11 small molecules, the gradients at In, Ga and Zn were on average 10 to 12% too small with the usual potentials, and 2 to 4% with semicore ones, which free the next s and p shells. With either they were about 4% too small at O, and 3% too large at H. In four cells of amorphous InGaZnO₄, semicore potentials raised In's by 10%, Ga's by 9% and Zn's by 4%. No value here is corrected for that. In five defects' cells with the usual potentials, a cutoff of 600 eV or four k-points moved an element's in r²SCAN by under 1% on average. No larger cell was tried, and no second code has repeated a film.", "lab_check": "Against seven measured couplings of Zn, Ga and O in crystalline oxides and hydroxides, r²SCAN's median miss was 20%, which misses our bar of 15%, LAK's 20% and HSE06's 18%. r²SCAN's were 20 to 26% too small at three Ga, 43% at the one Zn, and up to 17% too large at three O. With semicore potentials, which we tried afterwards, its median miss was 18%. We found none at In or H, or in a film.", "series": "Quadrupole couplings: added H atoms in amorphous In–Ga–Zn oxide (In:Ga:Zn = 2:1:1)", "cell": {"name": "cell 1, site 74", "atoms_with_no_defect": "In36 Ga18 Zn18 O99", "side_Å": 13.07, "film's_density_g/cm³": 6.1}, "charge": "+1", "hydrogen_is": "a hydroxyl", "atoms_within_4_Å_of_the_defect_or_described_below,_by_their_numbers_in_this_cell,_xyz_in_Å": "H 171: 0.00 0.00 0.00; O 117: -0.52 -0.03 -0.83; O 118: 0.23 0.38 2.02; O 73: -0.02 -2.31 0.96; In 12: -1.42 -2.01 -0.85; In 14: -1.30 2.12 -1.26; Ga 47: 0.23 -0.04 -2.82; In 11: 1.56 -1.28 2.06; Ga 53: 0.81 2.10 2.17; O 166: 2.94 -1.02 0.46; O 98: 0.60 1.95 -2.44; O 74: -2.59 1.95 0.46; O 157: 2.20 2.33 0.95; O 101: 2.10 -0.50 -2.56; O 167: -2.86 -1.69 1.00; Zn 69: -3.38 0.25 0.86; O 115: -0.54 -1.88 -2.97; O 159: -1.81 0.79 -2.98; O 75: -0.04 3.59 -0.39; Zn 61: 3.53 0.90 0.38; Zn 64: -1.00 0.26 3.58; Zn 68: 2.96 -1.82 -1.40; In 22: 1.90 3.13 -1.04; O 121: 1.77 -3.28 -1.13", "nuclei": [{"nucleus": "²H of atom 171", "is": "a hydroxyl's H", "neighbours_(and_how_many_O_each_metal_has)": "nearest O at 0.978 and 2.07 Å; its O has Ga at 2.12 Å (6 O), In at 2.18 Å (6 O), In at 2.33 Å (6 O)", "C_Q_MHz": {"r²SCAN": 0.262, "LAK": 0.262, "HSE06": 0.263}, "η": {"r²SCAN": 0.06, "LAK": 0.06, "HSE06": 0.06}}, {"nucleus": "¹⁷O of atom 117", "is": "a hydroxyl's O", "neighbours_(and_how_many_O_each_metal_has)": "Ga at 2.12 Å (6 O), In at 2.18 Å (6 O), In at 2.33 Å (6 O); H at 0.978 Å", "from_the_defect_Å": 0.98, "in_the_perfect_film": "Ga at 1.88 Å (5 O), In at 2.07 Å (6 O), In at 2.20 Å (6 O)", "moved_from_there_Å": 0.21, "in_the_perfect_film_in_r²SCAN": {"C_Q_MHz": 5.16, "η": 0.24}, "C_Q_MHz": {"r²SCAN": -5.47, "LAK": -5.69, "HSE06": -5.49}, "η": {"r²SCAN": 0.52, "LAK": 0.45, "HSE06": 0.57}}, {"nucleus": "¹¹⁵In of atom 12", "is": "the most changed metal within 4 Å", "neighbours": "O at 2.08, 2.12, 2.18, 2.30, 2.31 and 2.36 Å; nearest metal Ga at 3.01 Å", "from_the_defect_Å": 2.6, "in_the_perfect_film": "O at 2.07, 2.12, 2.13, 2.30, 2.40 and 2.40 Å; nearest metal Ga at 3.04 Å", "moved_from_there_Å": 0.13, "in_the_perfect_film_in_r²SCAN": {"C_Q_MHz": 262, "η": 0.77}, "C_Q_MHz": {"r²SCAN": 164, "LAK": 163, "HSE06": 173}, "η": {"r²SCAN": 0.4, "LAK": 0.4, "HSE06": 0.41}}], "other_atoms_within_4_Å": {"columns": "the atom (and its neighbours), its distance from the defect in Å, C_Q in MHz in the perfect film in r²SCAN, the same here in r²SCAN, LAK and HSE06, and η here in r²SCAN", "rows": ["O 118 (InGaZn) 2.07 4.45 3.21 2.99 3.31 0.87", "O 73 (In3Ga) 2.50 2.40 2.50 2.38 2.59 0.71", "In 14 (6 O) 2.79 -139 131 130 140 0.45", "Ga 47 (6 O, was 5 O) 2.83 -26.6 4.1 4.0 -4.3 0.98", "In 11 (5 O) 2.89 43 62 60 63 0.72", "Ga 53 (4 O) 3.13 18.9 18.3 18.4 19.2 0.15", "O 166 (InZn3) 3.14 -3.31 -3.31 -3.13 -3.51 0.81", "O 98 (In2Ga2) 3.18 2.34 2.28 2.18 2.37 0.47", "O 74 (In2Zn2) 3.28 2.22 -2.35 -2.16 -2.48 0.85", "O 157 (InGaZn2) 3.34 -1.87 -1.78 -1.63 -1.93 0.89", "O 101 (In2GaZn) 3.35 3.70 3.95 3.70 4.11 0.65", "O 167 (In3Zn) 3.47 3.84 3.39 3.19 3.55 0.32", "Zn 69 (4 O) 3.50 -21.6 -20.2 -20.5 -21.1 0.95", "O 115 (In2Ga2) 3.56 3.60 -3.13 -3.04 -3.19 0.70", "O 159 (In2GaZn, was In2Zn) 3.57 1.86 1.20 1.10 1.31 0.86", "O 75 (In2Ga) 3.61 4.44 4.52 4.14 4.78 0.37", "Zn 61 (4 O) 3.67 -20.1 -20.3 -20.7 -21.0 0.37", "Zn 64 (4 O) 3.73 13.7 -13.9 -14.0 -14.2 0.83", "Zn 68 (4 O) 3.75 -8.4 9.3 9.4 9.5 0.68", "In 22 (5 O) 3.80 227 282 280 297 0.09", "O 121 (InGaZn) 3.90 5.41 5.21 4.83 5.47 0.16"]}, "run_times": ["r²SCAN ground state, with core levels and field gradients, in VASP, 2 runs (171 to 172 atoms): 657 to 667 s each on 16 vCPUs (AMD EPYC).", "LAK ground state, with core levels and field gradients, in VASP (172 atoms): 2,083 s on 16 vCPUs (Intel Xeon).", "HSE06 ground state, with core levels and field gradients, in VASP (172 atoms): 3,812 s on 16 vCPUs (Intel Xeon)."]}